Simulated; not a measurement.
{"material": "amorphous Fe₇₃B₁₆Cr₆Si₅", "nominal_atomic_percent": {"B": 16.0, "Cr": 6.0, "Fe": 73.0, "Si": 5.0}, "how_its_cells_were_made": "The learned potential PET-OMat-S 1.0 cooled 4 melts of about 100 atoms (starting temperature 2400 to 2700 K) at 67 to 74 K/ps, with its pressure corrected to DFT's, to 45% of their starting temperature, and then to 300 K in a few ps. VASP, in r²SCAN at one k-point, with collinear spin from a ferromagnetic start, then relaxed each glass's atoms and volume at 0 K. So fast a quench leaves more disorder than a real glass has, and the composition may really crystallise or unmix.", "cell": "Number 2 of 4. One cell's values scatter about the glass's.", "atoms_in_the_cell": {"B": 16, "Cr": 6, "Fe": 73, "Si": 5}, "structure": {"method": "A learned potential's quench, relaxed in r²SCAN by VASP.", "cubic_cell_side_angstrom": 10.303, "positions_angstrom": {"B": [[0.94, 0.02, 8.08], [9.09, 5.09, 3.63], [6.3, 3.0, 6.94], [9.07, 1.62, 0.94], [4.23, 3.54, 5.4], [5.65, 0.57, 4.86], [5.23, 0.86, 10.16], [9.55, 8.66, 4.55], [0.75, 6.09, 1.6], [1.75, 4.55, 1.13], [8.81, 4.59, 8.49], [8.02, 6.77, 0.41], [8.16, 4.97, 10.14], [5.1, 4.44, 4.17], [1.78, 5.11, 4.45], [2.84, 2.43, 7.92]], "Cr": [[0.45, 2.75, 0.49], [9.38, 8.29, 2.31], [6.0, 7.36, 4.95], [5.4, 6.44, 7.52], [3.2, 10.02, 5.37], [6.36, 5.37, 1.06]], "Fe": [[1.57, 9.05, 9.72], [0.5, 2.74, 8.22], [8.3, 9.21, 6.14], [3.87, 4.28, 1.21], [9.76, 0.42, 9.69], [8.03, 8.82, 10.21], [2.55, 5.95, 2.63], [9.5, 1.01, 7.26], [8.4, 7.0, 4.33], [3.95, 7.89, 6.47], [2.0, 8.57, 7.41], [6.03, 4.8, 5.97], [7.31, 9.39, 3.99], [8.54, 0.0, 2.03], [10.0, 1.9, 2.79], [3.49, 10.06, 0.43], [3.97, 2.4, 9.72], [6.15, 2.76, 4.85], [5.67, 9.46, 9.11], [3.75, 5.65, 5.28], [1.64, 1.59, 4.09], [7.25, 7.9, 7.72], [2.28, 6.38, 0.09], [4.97, 9.43, 3.44], [0.55, 9.59, 5.95], [8.37, 3.27, 6.86], [6.89, 1.31, 3.12], [10.28, 4.94, 10.12], [8.8, 6.58, 8.83], [6.17, 7.32, 9.9], [4.1, 1.71, 4.04], [7.28, 0.97, 0.16], [3.57, 0.09, 8.11], [2.45, 2.29, 1.64], [4.74, 1.5, 1.72], [2.25, 3.77, 6.23], [4.53, 1.71, 6.49], [0.82, 9.64, 3.62], [4.38, 3.91, 7.58], [4.51, 5.49, 9.59], [7.06, 5.15, 3.65], [10.14, 4.91, 5.26], [3.03, 7.92, 4.05], [1.77, 8.14, 1.88], [6.03, 1.59, 8.34], [1.88, 1.3, 9.51], [9.73, 8.86, 8.24], [6.7, 4.45, 8.54], [4.25, 7.67, 1.22], [5.83, 3.42, 2.54], [1.8, 1.23, 6.68], [9.22, 0.62, 4.61], [3.18, 3.84, 3.51], [0.83, 0.21, 1.35], [1.68, 6.62, 5.87], [7.25, 1.14, 6.06], [10.2, 7.54, 0.29], [5.72, 9.63, 6.55], [8.51, 2.78, 9.47], [8.04, 5.7, 6.63], [2.28, 4.04, 9.32], [8.44, 3.16, 4.25], [6.91, 7.51, 2.24], [6.03, 9.62, 1.33], [9.79, 7.32, 6.37], [0.27, 4.94, 7.48], [6.12, 3.1, 0.15], [9.01, 5.82, 1.85], [2.88, 5.94, 7.81], [4.88, 6.1, 2.99], [8.29, 3.49, 1.65], [0.46, 6.78, 3.74], [0.59, 4.2, 2.87]], "Si": [[0.83, 6.91, 8.52], [2.91, 10.3, 2.7], [3.78, 7.95, 9.06], [7.71, 10.24, 8.25], [0.09, 2.6, 5.68]]}}, "density": {"method": "The volume that VASP's r²SCAN gave after the learned potential's quench.", "known_error": "Against 31 measured amorphous metals it was 3% high on average, and its root-mean-square error in a change was 9%.", "g_per_cm3": 7.14}}